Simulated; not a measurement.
{"formula": "LaNb2O6", "space_group": "C2/m", "property": "relaxed structure and formation energy", "method": {"name": "r²SCAN", "program": "dft", "known_error": "On oxides and halides in our tests, it missed measured formation enthalpies by 0.07 eV per atom and volumes by 1% on average. Its competing phases and elements may have used one too. Put on one zero, their energies agreed within 0.13 meV per atom in nine of ten, but about one magnetic run in fifty ended in another state."}, "notes": ["A learned potential took the relaxation's first steps, and DFT finished it. No distortion of lower symmetry was looked for, except any that an order of spins or orbitals brings, so the crystal may be unstable against one.", "The hull is built from a list of measured and predicted phases of these elements, in the same method. Most of those were relaxed by a learned potential and then loosely by DFT, which in a few left the potential's cell as it was.", "In our tests the cohesive energies of 22 transition metals missed by 0.4 eV per atom on average, and a compound carries its elements' errors in proportion.", "The states at the Fermi level are averaged over about 0.1 eV.", "A label such as O1 counts that element's sites, in the structure's order.", "The formation energy is relative to double hcp La, bcc Nb and O₂ molecules.", "Our list of phases has no other structure of this formula, so none was compared."], "structure": {"cell": {"a": 9.614, "b": 4.064, "c": 7.246, "beta": 115.12}, "sites": [["La", "2a", 0, 0, 0], ["Nb", "4i", 0.1837, 0, 0.5978], ["O", "4i", 0.0121, 0, 0.679], ["O", "4i", 0.3042, 0, 0.4044], ["O", "4i", 0.3432, 0, 0.8624]], "relaxed_in": "r²SCAN", "before_relaxation": {"source": "a calculated one from the Alexandria database", "space_group": "C2/m", "cell": {"a": 9.783, "b": 4.11, "c": 7.286, "beta": 115.44}, "sites": [["La", "2a", 0, 0, 0], ["Nb", "4i", 0.184, 0, 0.5979], ["O", "4i", 0.0141, 0, 0.6823], ["O", "4i", 0.3035, 0, 0.4028], ["O", "4i", 0.3463, 0, 0.8639]]}}, "values": {"formation_energy_eV_per_atom": -3.144, "energy_above_hull_meV_per_atom": 70, "cohesive_energy_eV_per_atom": 6.9, "band_gap_eV": 0.0, "states_at_fermi_level_per_eV_per_atom": 0.08, "unenhanced_sommerfeld_coefficient_mJ_per_K2_per_mol_of_atoms": 0.18, "density_g_per_cm3": 5.45, "volume_Å3_per_atom": 14.24, "magnetic_order": "none", "dimensions_of_bonding": 3, "is_polar": false, "nearest_neighbours_Å": {"Nb–O": 1.88, "La–O": 2.38}, "neighbours": {"La": "6 O (2 at 2.38 and 4 at 2.47 Å) [LaO₆ octahedron, angles 70 to 110°; 2 more O at 3.14 Å]", "Nb": "6 O at 1.88 to 2.16 Å [NbO₆ octahedron, uneven bonds, angles 76 to 103°]", "O1": "2 Nb at 1.97 and 2.09 Å (104° apart) and 1 La at 2.38 Å", "O2": "3 Nb (2 at 2.04 and 1 at 2.16 Å)", "O3": "1 Nb at 1.88 Å and 2 La at 2.47 Å"}, "shortest_distances_of_other_pairs_Å": {"Nb–Nb": 3.05, "La–Nb": 3.79}, "lowest_mixture_of_other_formulas": [{"formula": "LaNbO4", "space_group": "C2/c", "share_of_atoms": 0.667, "formation_energy_eV_per_atom": -3.424, "structure_is_from": "the Materials Project"}, {"formula": "NbO2", "space_group": "I4_1/a", "share_of_atoms": 0.333, "formation_energy_eV_per_atom": -2.793, "structure_is_from": "the Materials Project"}], "energy_above_that_mixture_meV_per_atom": 70}, "notes_on_the_results": {"notes": ["No lower state came from starting with parallel or opposed spins."]}, "run_times": {"relaxation_and_ground_state": ["The learned potential PET-MAD, first guess at the structure, which DFT may not use (9 atoms): 21 s on 4 vCPUs (AMD EPYC).", "r²SCAN single point, 9 runs (9 atoms): from 8 s (72 k-points, spin-polarised) to 24 s (720 k-points) on 4 vCPUs, summing to 2.0 min.", "r²SCAN single point, 3 runs (18 atoms, spin-polarised, light settings): from 7 s (96 k-points) to 9 s (120 k-points) on 16 vCPUs (AMD EPYC), summing to 23 s.", "r²SCAN single point (18 atoms, 96 k-points, spin-polarised, light settings): 3 s on one H100 GPU.", "r²SCAN relaxation (9 atoms, 288 k-points, 10 steps): 20 s on 4 vCPUs (AMD EPYC 9R45).", "r²SCAN single point with band energies (9 atoms, 400 k-points, bands at 418 k-points): 13 s on 16 vCPUs (AMD EPYC).", "Together these used 20 vCPU-minutes and 3 s of an H100."]}}